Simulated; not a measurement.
{"formula": "Mg6ZrO8", "space_group": "Fm-3m", "property": "point defect", "of": {"defect": "Zr on Mg's site"}, "method": {"name": "DD-RSH-CAM supercell at one k-point, with the atoms held where r²SCAN left them after a search in PBEsol, and corrected for its size, with a higher spin's energy counted from its closed shell's by a second code", "program": "VASP 6.6.1, with our DFT code for the band gap and the permittivities, our DFT code for the energy of a higher spin against its closed shell, and pydefect 0.10.1 for the correction", "known_error": "This sort of defect wasn't checked systematically, but donors' levels deeper than 0.1 eV were 0.4 eV from measured ones on average, and anion vacancies' 0.2 eV. None of those checks against measurement had a state whose energy was counted from its closed shell's by a second code, as one is here."}, "notes": ["VASP then ran DD-RSH-CAM on six of the defect's structures and on the perfect cell, with the atoms held. Those are the states that were stable in r²SCAN or might become so, with any other spin that lay lowest in PBEsol but that neither of the two could hold, and the hybrid hasn't tested any other charge. The valence-band top is the perfect cell's highest level, moved by r²SCAN's step from its k-point to the true top, and the gap of 8.1 eV is DD-RSH-CAM's by our DFT code. DD-RSH-CAM's share of exact exchange falls from 100% at short range to 31% at long range, which is the inverse of the crystal's electronic permittivity, and is half way between at 0.3 Å. Where a band edge is made of d levels whose shell isn't full, DD-RSH-CAM's gap can be far too wide: by 1 to 3 eV in the monoxides from MnO to NiO (Liu et al., 2020, J. Phys.: Condens. Matter 32, 015502). In our tests it is 0.7 eV too wide in TiO₂, whose shell is empty, and in LiCoO₂, whose cobalt has no moment, it is 6.5 eV where HSE06 gives 4.2.", "Where Zr has a partly filled d or f shell, its levels are less sure, since its structures and spins come from semilocal functionals, and a hybrid too can misplace such a shell.", "The remaining notes are on the crystal's structure and ground state.", "The gap in r²SCAN is typically 20 to 30% too narrow, by our tests."], "caution": "Some of these results are doubtful; see the notes after them.", "values": {"host_band_gap_eV": 8.13, "stable_charges": [2, 1, 0, -1, -2], "transition_levels": [{"charges": "+2/+1", "above_valence_band_eV": 5.98, "below_conduction_band_eV": 2.14}, {"charges": "+1/0", "above_valence_band_eV": 6.4, "below_conduction_band_eV": 1.73}, {"charges": "0/-1", "above_valence_band_eV": 7.0, "below_conduction_band_eV": 1.12}, {"charges": "-1/-2", "above_valence_band_eV": 7.8, "below_conduction_band_eV": 0.33}]}, "structure": {"cell": {"a": 8.577}, "sites": [["Mg", "24d", 0, 0.25, 0.25], ["Zr", "4a", 0, 0, 0], ["O", "8c", 0.25, 0.25, 0.25], ["O", "24e", 0.2404, 0, 0]], "relaxed_in": "r²SCAN", "starting_structure": "a guess, made by putting other elements into a structure that a learned potential had relaxed, and scaling its cell"}, "ground_state": {"method": "r²SCAN", "program": "our DFT code", "energy_above_hull_meV_per_atom": 139, "magnetic_order": "none"}, "notes_on_the_results": {"notes": ["The perfect crystal gains by a distortion that a defect or a carrier set off in another calculation, so it is probably unstable at 0 K, and these numbers are for the undistorted form.", "Charges from +2 to −4 were calculated, in a supercell of 90 atoms whose images lie 10.5 Å apart. There, at one mean-value k-point, away from Γ, VASP relaxed 26 defect structures with PBEsol, and then, with r²SCAN, the best at each charge that the defect held. A relaxation stops, often at its first step in the second functional, once it is predicted to gain under 4 meV more in the first or 8 meV in the second, and that gain is counted. One that runs out of steps may have up to 50 meV left. The size correction (after Kumagai and Oba) uses a static permittivity of 12.2.", "As the Fermi level rises through the gap, the defect's charge goes from +2 to +1, then 0, then −1, then −2. (+2/+1) lies 5.98 eV above the valence-band top and 2.14 eV below the conduction-band bottom. (+1/0) lies 6.40 eV above the valence-band top and 1.73 eV below the conduction-band bottom. (0/−1) lies 7.00 eV above the valence-band top and 1.12 eV below the conduction-band bottom. (−1/−2) lies 7.80 eV above the valence-band top and 0.33 eV below the conduction-band bottom.", "Counting from the valence-band top, the study from r²SCAN's energies, in HSE06's gap of 6.2 eV, has (+2/+1) at 4.51 eV; (+1/0) at 4.92 eV; (0/−1) at 5.41 eV; (−1/−2) at 6.17 eV. That puts (+2/+1) 1.71 eV, (+1/0) 1.30 eV, (0/−1) 0.80 eV and (−1/−2) 0.05 eV below HSE06's conduction-band bottom. That study's figures are by VASP.", "At a charge of +2, it has 6 O at 2.10 to 2.12 Å, where Mg had 6 O at 2.15 Å. At a charge of +1, with one unpaired electron and 71% of the atoms' spin on one Zr, it has 6 O at 2.14 to 2.22 Å, where Mg had 6 O at 2.15 Å. At a charge of 0, with two unpaired electrons and 54% of the atoms' spin on one Zr, it has 6 O at 2.22 to 2.26 Å, where Mg had 6 O at 2.15 Å. At a charge of −1, with one unpaired electron and 71% of the atoms' spin on one Zr, it has 6 O at 2.23 to 2.32 Å, where Mg had 6 O at 2.15 Å. At a charge of −2, it has 6 O at 2.30 to 2.36 Å and 2 Zr at 2.78 Å, where Mg had 6 O at 2.15 Å.", "Where a closed shell's last filled and first empty orbitals lay close in energy and were at least partly localised, our DFT code relaxed it in r²SCAN both without spin and as a triplet. For the charge of 0, where they lay 0.85 eV apart, the triplet was then relaxed in VASP too, and there it lies 0.04 eV higher than the closed shell. So the spin at 0 is unsure in r²SCAN. Our DFT code then ran DD-RSH-CAM on both spins, each held at its own structure in r²SCAN. The higher spin's energy is VASP's for the closed shell plus our DFT code's difference, and its atoms' spins are our DFT code's, by Hirshfeld's partition. In DD-RSH-CAM the triplet at 0 is 0.04 eV lower than the closed shell, and takes its place. That is too near for DD-RSH-CAM to settle the spin. No state with opposed spins and no net moment was sought.", "Each charge's spin was chosen at a k-point that splits degenerate levels, and in PBEsol unless another came close there or a triplet was run as above, so a higher one may be the true one. Only the nearest neighbours are listed, so longer bonds may be left out.", "In the study in r²SCAN, the last electron at a charge of −2 is bound hardly more deeply, if at all, than one that traps itself in the perfect crystal, which gains 0.56 eV with its self-interaction avoided. So it may belong or pass to the host, and that charge may not be stable."]}, "run_times": {"this_property": ["Our DFT code, r²SCAN DFPT permittivity and Born charges with their ground state (15 atoms, 4×4×4 k-mesh, further k-points of its own for the field's response): 18 s on 4 vCPUs (AMD EPYC).", "Our DFT code, RPA@r²SCAN dielectric matrix at one q-point with its ground state (15 atoms, 4 k-points, 658 empty bands, 150 eV screening cutoff): 7 s on 16 vCPUs (AMD EPYC).", "Our DFT code, DD-RSH-CAM single point (15 atoms, 3×3×3 k-mesh): 10 s on 16 vCPUs (AMD EPYC).", "Our DFT code, DD-RSH-CAM's screened stand-in single point with band energies (15 atoms, 3×3×3 k-mesh, bands at 1 k-point): 15 s on 16 vCPUs (AMD EPYC).", "Our DFT code, r²SCAN single point (15 atoms, 4×4×4 k-mesh): 4 s on 4 vCPUs (AMD EPYC).", "Our DFT code, HSE06 single point with band energies (15 atoms, 3×3×3 k-mesh, bands at 1 k-point): 13 s on 16 vCPUs (AMD EPYC).", "Our DFT code, r²SCAN single point with band energies (15 atoms, 5×5×5 k-mesh, bands at 4 k-points): 6 s on 4 vCPUs (AMD EPYC).", "Our DFT code, r²SCAN DFPT Γ-point phonons, permittivity and Born charges with their ground state (15 atoms, 4×4×4 k-mesh, further k-points of its own for the field's response): 17 s on 16 vCPUs (AMD EPYC).", "pydefect, finite-size charge corrections, 30 runs: 2 to 3 s each on 4 vCPUs (AMD EPYC), summing to 67 s.", "Our DFT code, r²SCAN relaxation of a supercell's atoms, to compare its spins, 2 runs (90 atoms, 1 k-point): 35 s (1 step) and 5.9 min (spin-polarised, 3 steps) on 4 vCPUs (Intel Xeon).", "Our DFT code, DD-RSH-CAM single point of a supercell, to compare its spins, 2 runs (90 atoms, 1 k-point): 9.8 min and 32 min (spin-polarised) on 4 vCPUs (Intel Xeon).", "Its runs, timed or not, include those on the perfect crystal, and the semilocal search for the defect's structures."]}}